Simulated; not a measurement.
{"formula": "Na3PTe4", "space_group": "I-43m", "property": "electric field gradients and quadrupole couplings", "method": {"name": "r²SCAN+rVV10", "program": "dft", "known_error": "In our tests on 74 crystals, 83 quadrupole couplings of various elements lay typically 10% from the measured ones, and within 25% four times in five, though small ones can be far off."}, "notes": ["The gradients are for atoms at rest. Vzz is the tensor's principal value of largest size. A coupling is the size of eQVzz/h, for the isotope's tabulated quadrupole moment Q (Stone, IAEA, INDC(NDS)-0833, 2021).", "Spin–orbit coupling is left out, which can move the gradients at and beside Te. In our tests it moved some heavy elements' by next to nothing, and Bi's in Bi₂Se₃ by over half."], "caution": "Some of these results are doubtful; see the notes after them.", "values": {"sites": {"Na": {"Vzz_1e21_V_per_m2": -0.59, "asymmetry": 0.0, "Vzz_axis": "along ⟨100⟩", "isotope": "23Na", "quadrupole_coupling_size_MHz": 1.48, "highest_NQR_line_MHz": 0.738}, "P": {"Vzz_1e21_V_per_m2": 0.0}, "Te": {"Vzz_1e21_V_per_m2": 81.8, "asymmetry": 0.0}}}, "structure": {"cell": {"a": 7.811}, "sites": [["Na", "6b", 0, 0.5, 0.5], ["P", "2a", 0, 0, 0], ["Te", "8c", 0.1831, 0.1831, 0.1831]], "relaxed_in": "r²SCAN+rVV10", "starting_structure": "a guess, made by putting other elements into another crystal's structure, and relaxing or resizing it with learned potentials"}, "ground_state": {"method": "r²SCAN+rVV10", "program": "dft", "energy_above_hull_meV_per_atom": 42, "magnetic_order": "none"}, "notes_on_the_results": {"notes": ["Among the atoms of Na, Vzz lies along 3 different directions.", "At Te, a coarser mesh of k-points may change the gradient by up to a quarter, or by 0.04 × 10²¹ V/m² where it is small.", "The remaining notes are on the crystal's structure and ground state.", "The ground state's bands, in r²SCAN+rVV10, touch or overlap only slightly, and that functional can close a real gap."]}, "run_times": {"this_property": ["r²SCAN+rVV10 single point with electric field gradients (8 atoms, 12×12×12 k-mesh): 12 s on 16 vCPUs (Intel Xeon).", "r²SCAN+rVV10 single point with electric field gradients (8 atoms, 10×10×10 k-mesh): 26 s on 4 vCPUs (Intel Xeon).", "Together these used 4.9 vCPU-minutes."]}}